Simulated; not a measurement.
{"formula": "LaPd2In5", "space_group": "Immm", "property": "electric field gradients and quadrupole couplings", "method": {"name": "r²SCAN", "program": "our DFT code", "known_error": "In our tests on 74 crystals, 83 quadrupole couplings of various elements lay typically 10% from the measured ones, and within 25% four times in five, though small ones can be far off."}, "notes": ["The gradients are for atoms at rest. Vzz is the tensor's principal value of largest size. A coupling is the size of eQVzz/h, for the isotope's tabulated quadrupole moment Q (Stone, IAEA, INDC(NDS)-0833, 2021). A site's number counts its element's sites in the structure's order.", "Spin–orbit coupling is left out, which can move the gradients at and beside In. In our tests it moved some heavy elements' by next to nothing, and Bi's in Bi₂Se₃ by over half.", "The gradient at Pd is what is left of large parts that cancel. In our repeats of gradients over 0.3 × 10²¹ V/m² that passed our other checks, our DFT code's and VASP's sizes differed by over a quarter at 3 of 36 sites of Pd and 12 of 55 of Pt."], "caution": "Some of these results are doubtful; see the notes after them.", "values": {"sites": {"La": {"Vzz_1e21_V_per_m2": 11.5, "asymmetry": 0.04, "isotope": "139La", "quadrupole_coupling_size_MHz": 57.5, "highest_NQR_line_MHz": 12.3}, "Pd": {"Vzz_1e21_V_per_m2": 0.96, "asymmetry": 0.23, "isotope": "105Pd", "quadrupole_coupling_size_MHz": 15.3, "highest_NQR_line_MHz": 4.54}, "In1": {"Vzz_1e21_V_per_m2": -14.5, "asymmetry": 0.09, "Vzz_axis": "along c (towards a neighbouring Pd)", "isotope": "115In", "quadrupole_coupling_size_MHz": 271, "highest_NQR_line_MHz": 45.2}, "In2": {"Vzz_1e21_V_per_m2": -8.72, "asymmetry": 0.45, "Vzz_axis": "along b", "isotope": "115In", "quadrupole_coupling_size_MHz": 163, "highest_NQR_line_MHz": 26.7}}}, "structure": {"cell": {"a": 4.348, "b": 8.016, "c": 10.564}, "sites": [["La", "2a", 0, 0, 0], ["Pd", "4j", 0.5, 0, 0.2485], ["In", "2d", 0.5, 0, 0.5], ["In", "8l", 0, 0.1929, 0.3488]], "relaxed_in": "r²SCAN", "starting_structure": "a calculated one from the Open Quantum Materials Database"}, "ground_state": {"method": "r²SCAN", "program": "our DFT code", "energy_above_hull_meV_per_atom": 46, "magnetic_order": "none"}, "notes_on_the_results": {"notes": ["By Löwdin's projections, In1's p orbital along the axis of Vzz holds 0.79 electrons, and the two across it 0.65 each on average; In2's p orbital along the axis of Vzz holds 0.78 electrons, and the two across it 0.68 each on average. These counts move charge from anions to cations, so they compare only between sites with like neighbours, and to about 0.03 electron. In our tests an imbalance of under 0.2 electron followed the gradient poorly.", "At La and Pd, a coarser mesh of k-points may change the gradient by up to a quarter, or by 0.04 × 10²¹ V/m² where it is small."]}, "run_times": {"this_property": ["Our DFT code, r²SCAN single point with electric field gradients, 2 runs (8 atoms): 13 s (1,080 k-points) and 20 s (2,304 k-points) on 16 vCPUs (AMD EPYC).", "Our DFT code, r²SCAN single point (8 atoms, 540 k-points): 47 s on 4 vCPUs (Intel Xeon).", "Together these used 12 vCPU-minutes."]}}